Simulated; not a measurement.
{"formula": "SrGa2O4", "space_group": "P2_1/c", "property": "the electronic and static permittivities, Born charges and optical vibrations at Γ", "method": {"name": "the dielectric response, starting from the crystal as relaxed in revPBE+D3", "program": "our DFT code", "run_in": "revPBE+D3", "as_run": ["Our DFT code calculated the response to a field and the vibrations at Γ by perturbation theory in revPBE+D3, for the relaxed crystal."], "by_quantity": ["birefringence: revPBE+D3, of the electrons alone, at long wavelengths; in size", "refractive index: revPBE+D3, of the electrons alone, at long wavelengths"], "in_general": "Perturbation theory gives the electronic permittivity and, except in most magnets, the Born charges. Where it can't take the ground state's functional, another stands in. Harmonic vibrations give the ions' part. Against measurements, r²SCAN's electronic permittivity was typically 5% off (HSE06's 2%), at worst 31% high or 66% low, and the top frequency 3%. Across 120 crystals, r²SCAN's static permittivity was typically 4% off below 20, and 21% above. Our DFT code gives the electrons' response and force constants. A repeat uses VASP. Our own scripts take slopes where runs give only forces or Berry phases, impose symmetry and sum rules, find the modes, and apply Gonze and Lee's formulas."}, "notes": ["Our DFT code calculated the response to a field and the vibrations at Γ by perturbation theory in revPBE+D3, for the relaxed crystal."], "values": {"electronic_permittivity": 3.39, "static_permittivity": 10.6, "refractive_index": 1.842, "birefringence": 0.046, "lowest_optical_vibration_at_Γ_in_cm⁻¹": 49, "highest_vibration_at_Γ_without_the_longitudinal_shift_in_cm⁻¹": 728, "highest_vibration_at_Γ_with_the_longitudinal_shift_in_cm⁻¹": 738}, "structure": {"cell": {"a": 8.377, "b": 9.05, "c": 10.792, "beta": 94.03}, "sites": [["Sr", "4e", 0.0065, 0.2099, 0.369], ["Sr", "4e", 0.4642, 0.7373, 0.1509], ["Ga", "4e", 0.1775, 0.056, 0.1392], ["Ga", "4e", 0.2229, 0.5637, 0.3703], ["Ga", "4e", 0.2936, 0.1076, 0.6203], ["Ga", "4e", 0.3033, 0.5947, 0.8899], ["O", "4e", 0.0227, 0.0163, 0.8216], ["O", "4e", 0.1469, 0.2451, 0.0764], ["O", "4e", 0.2132, 0.5652, 0.0413], ["O", "4e", 0.2252, 0.7491, 0.2912], ["O", "4e", 0.2664, 0.584, 0.5399], ["O", "4e", 0.2815, 0.0814, 0.2991], ["O", "4e", 0.3576, 0.057, 0.7847], ["O", "4e", 0.4898, 0.1637, 0.5642]], "relaxed_in": "revPBE+D3", "starting_structure": "a calculated one from the Materials Project"}, "notes_on_the_results": {"notes": ["Electronic permittivity ε∞, with the ions held: 3.41 along b, and from 3.30 to 3.47 in the plane of a and c, with a mean of 3.39. Well below the gap and above the vibrations, the mean gives a refractive index of 1.842, and the birefringence is 0.046.", "Born charges in e, as means over directions, with their range over an element's sites: Sr +2.52 to +2.53, Ga +2.66 to +2.70, O −2.00 to −1.94.", "Static permittivity, with the ions free and the cell held: 11.0 along b, and from 9.27 to 11.4 in the plane of a and c, with a mean of 10.6. Of the 7.17 that the ions add to the mean, 0.56 comes from the vibration at 127 cm⁻¹ (kinetic energy 37% Ga, 32% O and 31% Sr). The lowest vibration that adds 0.1 or more is at 65 cm⁻¹ (58% Sr, 25% O and 18% Ga), and adds 0.21. The polar vibrations' mean frequency, weighted by what each adds and taken over inverse squares, is 140 cm⁻¹. That leaves out those under 65 cm⁻¹, which together add only 0.07.", "Optical vibrations at Γ, without the longitudinal shift, run from 49 to 728 cm⁻¹, and number 165. The lowest one's kinetic energy is 39% Sr, 31% Ga and 30% O, and the highest one's 94% O. With the field that a long polar wave brings, the highest frequency in any direction is 738 cm⁻¹."]}, "run_times": {"this_calculation": ["Our DFT code, revPBE+D3 DFPT Γ-point phonons, permittivity and Born charges with their ground state (56 atoms, 12 k-points, 12-point k-mesh for the density and further k-points of its own for the field's response): 5.7 min on 16 vCPUs (AMD EPYC)."]}}